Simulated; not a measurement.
{"formula": "CaPd2Au5", "space_group": "Pbam", "property": "orbital make-up of the electronic states", "method": {"name": "r²SCAN, with Löwdin's projections of the states", "program": "our DFT code", "known_error": "In our tests on 61 crystals, our DFT code and VASP agreed within 0.05 eV on a centre and 1 point on a share nine times in ten, but another choice of orbitals often changes a share by 10 to 60% of itself, and typically moves a centre by 0.1 eV, or by 0.3 for an early metal's d and 0.7 for a metal's p."}, "notes": ["Our DFT code projects the states on free atoms' orbitals, made orthogonal by Löwdin's method, and our own script averages over energy, so counts and shares are approximate.", "A shell's centre is the mean energy of the middle 80% of its filled states, over all its element's atoms, and its marks are the means around their 10% and 90% points. Its count includes its share of the bonds, so a formally empty shell has one too.", "Energies are from the Fermi level, and states are counted down to −12 eV. A shell may have gaps between its marks, so its centre is a mean and needn't be a level. Weight in a distant band can pull a mark far out, and the centre too.", "Densities of states are of both spins, and are converged to about 5%, except beside narrow peaks and in dips. Those at the Fermi level are averaged over about 0.1 eV, so beside a steep edge they take in its tail.", "The empty d shell of Ca is projected on for the shares, and not for the counts.", "The d shell of Ca is wide enough to take in part of the neighbours' states, so its weight at the Fermi level can be too high.", "These states are calculated without spin–orbit coupling, which would split Au 5d."], "caution": "Some of these results are doubtful; see the notes after them.", "structure": {"cell": {"a": 5.832, "b": 11.689, "c": 4.148}, "sites": [["Ca", "2a", 0, 0, 0], ["Pd", "4h", 0.2416, 0.3735, 0.5], ["Au", "2c", 0, 0.5, 0], ["Au", "4g", 0.0011, 0.7507, 0], ["Au", "4h", 0.2453, 0.6285, 0.5]], "relaxed_in": "r²SCAN", "starting_structure": "a calculated one from the Alexandria database"}, "values": {"filled_shells": {"Pd 4d": {"electrons_per_atom": 9.5, "centre_eV": -2.29, "lower_mark_eV": -4.8, "upper_mark_eV": -1.2}, "Au 5d": {"electrons_per_atom": 9.8, "centre_eV": -4.26, "lower_mark_eV": -5.8, "upper_mark_eV": -2.1}}, "states_at_the_fermi_level_per_eV_per_atom": 0.25, "mean_states_per_eV_per_atom_in_ranges_from_the_fermi_level": {"−1.5 to 0 eV": 0.58, "−0.3 to 0 eV": 0.26, "0 to 0.3 eV": 0.28, "0 to 1.5 eV": 0.27}, "shares_at_the_fermi_level_percent": {"Pd 4d": 18, "Au 5d": 17, "Ca 3d": 8, "the rest": 57}, "states_at_the_fermi_level_per_eV_per_atom_of_its_element": {"Ca 3d": 0.16, "Pd 4d": 0.17, "Au 5d": 0.066}}, "ground_state": {"method": "r²SCAN", "program": "our DFT code", "energy_above_hull_meV_per_atom": 51, "magnetic_order": "none"}, "notes_on_the_results": {"notes": ["Within 1.5 eV of the Fermi level the density of states, per eV and atom and averaged over about 0.1 eV, is highest (1.82) at the lower end of that range. Within 1.5 eV of the Fermi level it is lowest (0.24) at +0.55 eV.", "The rest of the states lies in shells that aren't named, such as most elements' outer s, or in no orbital, as between the atoms. At the Fermi level it is so large that the named shells are a poor description. Most metals' empty p shells aren't projected on, so their neighbours' counts and shares take in part of that weight."]}, "run_times": {"this_property": ["Our DFT code, r²SCAN single point with density of states, 2 runs (16 atoms, 162 k-points, 1,056-point k-mesh for the density of states): 70 s to 2.3 min each on 16 vCPUs (Intel Xeon).", "Of these, the runs added for the analysis of the shells (methods run: r²SCAN) used 19 vCPU-minutes.", "Of these, the runs added for the analysis of the Fermi level (methods run: r²SCAN) used 37 vCPU-minutes.", "A calculation may also rest on runs that weren't added for it."]}}